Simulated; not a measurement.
{"material": "GaN with Lu on 16.7% of the cation sites, as a (0001) film at -3% biaxial strain", "series": ["GaN with 8 X on cation sites, in a cell of 48 formula units, as a film at -3% strain: the element X changes", "GaN with n Lu on cation sites, in a cell of 48 formula units, as a film at -3% strain: the number n changes", "GaN with 8 Lu on cation sites, in a cell of 48 formula units, as a film: the strain changes"], "method": "Plane-wave PAW DFT in our DFT code, with static nuclei, in a neutral periodic cell of 48 formula units, Ga40Lu8N48. Structures were searched with the learned potential PET-MAD, which also proposed the steps, and relaxed on r²SCAN+rVV10's forces at the k-point (¼, ¼, ¼). Values in r²SCAN, PBEsol and LDA are each relaxed again in that functional, on its own lattice, and HSE06's are single points on the r²SCAN+rVV10 structures. Energies, gaps and charges are taken on four k-points that include Γ, after a search for lower electronic states, which also tries spin in the main method, and in the others if the gap is narrow. A gap is between the last filled and the first empty level there, a defect's included. The smooth cutoff is centred at 570 eV, or 510 eV in HSE06. The film is a bulk cell with no surfaces, whose plane is held at this strain from the same composition's stress-free wurtzite phase (positive is tensile). Its height is free. The cations are in one fixed quasi-random arrangement. Coordinations are Hoppe's effective ones, with their weighted bond lengths. The dopants' and vacancies' sites aren't searched again in the reversed state, so it can differ in energy. Uniform reversal is a climbing elastic band on which the columns of atoms along c are held in step. The atoms are otherwise free. A barrier is its top over the starting state. That top wasn't tested for a second unstable direction, so a lower way may lie beside it. The polarisation is half the charge that a reversal moves along c, by Berry phases. Those phases, and the images' and the reversed state's energies, are at (¼, ¼, ¼). The steepest slope is the field along c at which the band's own path would run downhill throughout. Nothing is relaxed in a field, so it only estimates the intrinsic coercive field. Real films switch by nuclei and moving walls, at lower fields. The free path holds no atoms, and its barrier depends on the cell's size. It was searched with PET-MAD, on which its way between the saddles rests. The other methods have only the saddle that is highest in the main one.", "known_errors": ["The checks against measurements give mean differences, for r²SCAN+rVV10 unless another method is named. Our marks were set beforehand. A value's is in brackets, and changes between compositions or stresses have to be within 50% of their size, with 80% going the right way.", "The polarisation, against the remanent one of AlScN, AlBN, AlYN, AlGdN, GaScN and ZnMgO films: 7% off on 15 values (mark 10%); the changes are 37% off; 6 of 6 go the right way. This met our marks.", "The steepest slope of a uniform reversal's energy against its polarisation, in stress-free cells, against alloy films' coercive fields: 4.0 times as large on 9 values (mark 50%). This missed our marks. In clamped AlScN it's 6 times. Films switch by nuclei and moving walls.", "That slope's relative changes, against those of coercive fields: the changes are 39% off; 12 of 14 go the right way. This met our marks.", "Barriers have no measured values. Other dopants weren't checked, nor the effects of vacancies.", "VASP's r²SCAN+rVV10 differs by 1% on 6 barriers (of 228 meV per formula unit on average).", "In undoped crystals, on 24 barriers (of 409 meV per formula unit on average), the differences from the RPA are 3% for r²SCAN+rVV10, 4% for r²SCAN, 8% for PBEsol, 4% for LDA and 2% for HSE06.", "The free path is searched twice, the second time harder, and the lower sound one is kept. ", "Our DFT code warns that the Berry phases' mesh is coarse, but 2×2×4 k-points changed 7 polarisations by 0.2% at most.", "Another quasi-random arrangement of the dopants changed 12 uniform barriers by 4% on average, and 19 meV per formula unit at most."], "starting_state": {"r²SCAN+rVV10": {"a_A": 3.167, "c_A": 5.35, "c_over_a": 1.689, "mean_u": 0.3709, "least_and_most_buckling_of_a_column_A": [0.48, 0.77], "volume_per_cation_site_A3": 23.24, "by_element": {"Ga": {"coordination": 4.0, "bond_A": 1.932, "bader_charge_e": 1.65}, "Lu": {"coordination": 4.0, "bond_A": 2.129, "bader_charge_e": 1.93}, "N": {"coordination": 3.8, "bond_A": 1.95, "bader_charge_e": -1.7}}, "mean_stress_in_the_plane_GPa": -11.5}, "gap_eV": {"r²SCAN+rVV10": 2.58, "HSE06": 3.44}}, "uniform_reversal": {"by the layered hexagonal structure": {"motion": "Each buckled layer flattens, and buckles the other way.", "barrier_meV_per_formula_unit": {"r²SCAN+rVV10": 578.9, "r²SCAN": 555.7, "PBEsol": 545.5, "LDA": 578.8, "HSE06": 556.9}, "polarisation_uC_per_cm2": {"r²SCAN+rVV10": 136.9, "r²SCAN": 136.0, "PBEsol": 136.6, "LDA": 139.6}, "reversed_state's_energy_meV_per_formula_unit": {"r²SCAN+rVV10": 2.6, "r²SCAN": 2.5, "PBEsol": 2.2, "LDA": 2.4}, "no_field": "In r²SCAN+rVV10, r²SCAN, PBEsol and LDA the band takes another way, or is too irregular for one.", "r²SCAN+rVV10": {"anions'_mean_travel_against_the_cations_A": 1.381, "effective_charge_of_an_anion_over_that_travel_e": -2.87, "images": {"charge_switched_uC_per_cm2": [0.0, 0.5, 7.8, 28.7, 55.2, 81.6, 106.8, 133.3, 160.4, 188.2, 215.9, 243.5, 265.7, 273.3, 273.7], "energy_meV_per_formula_unit": [0.0, 14.6, 82.3, 242.6, 413.7, 525.7, 572.1, 578.9, 574.6, 540.5, 433.8, 259.0, 89.1, 17.5, 2.6], "largest_force_left_eV_per_A": 0.06}}, "top": {"r²SCAN+rVV10": {"a_A": 3.167, "c_A": 5.807, "c_over_a": 1.834, "mean_u": 0.4956, "least_and_most_buckling_of_a_column_A": [0.01, 0.03], "volume_per_cation_site_A3": 25.23, "by_element": {"Ga": {"coordination": 3.2, "bond_A": 1.856, "bader_charge_e": 1.62}, "Lu": {"coordination": 4.1, "bond_A": 2.156, "bader_charge_e": 1.98}, "N": {"coordination": 3.0, "bond_A": 1.877, "bader_charge_e": -1.68}}, "mean_stress_in_the_plane_GPa": -14.6}, "gap_eV": {"r²SCAN+rVV10": 1.66, "HSE06": 2.45}}}}, "lowest_free_path_found": {"search": "PET-MAD relaxed 10 paths, towards 1 reversed state. The one that was kept, by its r²SCAN+rVV10 top, began as the route by the layered hexagonal structure, taken by single columns. It has 19 high summits in PET-MAD, of which r²SCAN+rVV10 refined 1.", "barrier_meV_per_formula_unit": {"r²SCAN+rVV10": 111.8, "r²SCAN": 105.0, "PBEsol": 104.9, "LDA": 112.9, "HSE06": 100.3}, "r²SCAN+rVV10": {"barrier_eV_per_cell": 5.37, "barrier_over_the_lowest_uniform_one": 0.19, "columns_at_the_top": {"under a fifth of the way": 18, "on their way": 1, "over four fifths of the way": 5}}, "top": {"r²SCAN+rVV10": {"a_A": 3.167, "c_A": 5.468, "c_over_a": 1.727, "mean_u": 0.4252, "least_and_most_buckling_of_a_column_A": [-0.82, 0.79], "volume_per_cation_site_A3": 23.75, "by_element": {"Ga": {"coordination": 3.9, "bond_A": 1.922, "bader_charge_e": 1.65}, "Lu": {"coordination": 4.0, "bond_A": 2.139, "bader_charge_e": 1.96}, "N": {"coordination": 3.7, "bond_A": 1.941, "bader_charge_e": -1.71}}, "mean_stress_in_the_plane_GPa": -12.2}, "gap_eV": {"r²SCAN+rVV10": 2.23, "HSE06": 3.13}}}, "changes": {"from": "GaN with Lu on 16.7% of the cation sites, as a (0001) film at 0% biaxial strain", "the barrier to uniform reversal by the layered hexagonal structure, in meV per formula unit": {"r²SCAN+rVV10": 123.6, "r²SCAN": 105.2, "PBEsol": 114.2, "LDA": 126.2, "HSE06": 94.4, "methods_agree_on_the_sign": "yes"}, "the barrier on the lowest free path found, in meV per formula unit": {"r²SCAN+rVV10": 10.1, "r²SCAN": 8.7, "PBEsol": 9.7, "LDA": 11.2, "HSE06": 6.3, "methods_agree_on_the_sign": "yes"}, "the polarisation that reverses by the layered hexagonal structure, in μC/cm²": {"r²SCAN+rVV10": 13.7, "r²SCAN": 13.2, "PBEsol": 13.4, "LDA": 14.0, "methods_agree_on_the_sign": "yes"}}, "r²SCAN+rVV10_structure_at_the_top_by_the_layered_hexagonal_structure": {"cell_A": [[9.502, 0.0, 0.0], [0.0, 10.972, 0.0], [0.0, 0.0, 11.615]], "fractional_positions": {"Ga": "0.0009 0.9814 0.9489; 0.1651 0.2407 0.9448; 0.9998 0.1555 0.1659; 0.1697 0.3901 0.2390; 0.9919 0.0114 0.4529; 0.1532 0.2636 0.4831; 0.9964 0.1797 0.7307; 0.1687 0.4285 0.7554; 0.0101 0.4977 0.0034; 0.1620 0.7496 0.0430; 0.0038 0.6639 0.2465; 0.1600 0.9217 0.2552; 0.9914 0.4977 0.4674; 0.1673 0.7490 0.4358; 0.0061 0.6801 0.7148; 0.1596 0.9298 0.6884; 0.3240 0.9780 0.9572; 0.4964 0.2465 0.9364; 0.3255 0.1581 0.1753; 0.4929 0.3779 0.2417; 0.5105 0.2630 0.4890; 0.3298 0.1579 0.7403; 0.3333 0.4845 0.9928; 0.4950 0.7391 0.0004; 0.4966 0.9278 0.2300; 0.5028 0.7536 0.4451; 0.5092 0.9250 0.6580; 0.8354 0.2522 0.9769; 0.6581 0.1466 0.1405; 0.6712 0.0125 0.4534; 0.8323 0.2507 0.4377; 0.6764 0.1693 0.7504; 0.8436 0.4384 0.7332; 0.6586 0.4972 0.0052; 0.8433 0.7357 0.9641; 0.8324 0.9208 0.2108; 0.6729 0.5040 0.4671; 0.8374 0.7550 0.4565; 0.6858 0.6869 0.7119; 0.8376 0.9246 0.6722", "Lu": "0.3292 0.0234 0.4586; 0.5181 0.4294 0.7407; 0.3380 0.6350 0.2325; 0.3256 0.4948 0.5186; 0.3487 0.6994 0.7722; 0.6568 0.9691 0.9227; 0.8286 0.4076 0.2058; 0.6710 0.6734 0.2310", "N": "0.9950 0.0030 0.2234; 0.1627 0.2459 0.1601; 0.0026 0.1762 0.4324; 0.1222 0.4127 0.5437; 0.9995 0.0230 0.6739; 0.1679 0.2525 0.7632; 0.9947 0.1518 0.9598; 0.1683 0.4143 0.9468; 0.0309 0.4992 0.2044; 0.1675 0.7556 0.2255; 0.0026 0.6595 0.4353; 0.1475 0.9154 0.4330; 0.0051 0.5208 0.7617; 0.1535 0.7788 0.7487; 0.9984 0.6633 0.0213; 0.1612 0.9132 0.0062; 0.3310 0.0102 0.2481; 0.4952 0.2342 0.1631; 0.3326 0.2145 0.4598; 0.5364 0.4191 0.5379; 0.3307 0.0083 0.6639; 0.4987 0.2360 0.7569; 0.3340 0.1458 0.9510; 0.4990 0.4202 0.9393; 0.3336 0.4493 0.2986; 0.4886 0.7688 0.2657; 0.3325 0.6764 0.4671; 0.5157 0.9214 0.4771; 0.3258 0.5180 0.7091; 0.5201 0.7578 0.6749; 0.3327 0.6487 0.0352; 0.4587 0.8694 0.9063; 0.6585 0.9745 0.1492; 0.8235 0.2222 0.1785; 0.6608 0.1758 0.4345; 0.8297 0.4176 0.4241; 0.6703 0.0021 0.7232; 0.8320 0.2697 0.7316; 0.6699 0.1638 0.9516; 0.8358 0.4179 0.0111; 0.6224 0.4886 0.1893; 0.8539 0.7684 0.2659; 0.6709 0.6632 0.4284; 0.8294 0.9266 0.4796; 0.6975 0.5372 0.7778; 0.8488 0.7540 0.6499; 0.6702 0.6719 0.0107; 0.8543 0.8871 0.8988"}}, "run_times": ["one route's r²SCAN+rVV10 relaxations and elastic bands in our DFT code, with starts and steps from PET-MAD (96 atoms): 4,580 s on 8 vCPUs (Intel Xeon).", "a search for paths with PET-MAD, and its r²SCAN+rVV10 saddles in our DFT code, 2 runs (96 atoms): 3,038 to 5,163 s each on 16 vCPUs (Intel Xeon).", "r²SCAN+rVV10 single points in our DFT code, with a search for lower electronic states and Bader charges (96 atoms): 1,212 s on 8 vCPUs (Intel Xeon).", "the phases, bands and saddle relaxed again in r²SCAN, in our DFT code, with steps from PET-MAD (96 atoms): 1,304 s on 8 vCPUs (Intel Xeon).", "r²SCAN single points in our DFT code, with a search for lower electronic states (96 atoms): 259 s on 8 vCPUs (Intel Xeon).", "the phases, bands and saddle relaxed again in PBEsol, in our DFT code, with steps from PET-MAD (96 atoms): 881 s on 8 vCPUs (Intel Xeon).", "PBEsol single points in our DFT code, with a search for lower electronic states (96 atoms): 140 s on 8 vCPUs (Intel Xeon).", "the phases, bands and saddle relaxed again in LDA, in our DFT code, with steps from PET-MAD (96 atoms): 1,273 s on 8 vCPUs (Intel Xeon).", "LDA single points in our DFT code, with a search for lower electronic states (96 atoms): 223 s on 8 vCPUs (Intel Xeon).", "HSE06 single points in our DFT code, with a search for lower electronic states (96 atoms): 34 s on one H100.", "r²SCAN+rVV10 single points in our DFT code, with a search for lower electronic states and Berry phases (96 atoms): 383 s on 8 vCPUs (Intel Xeon).", "r²SCAN single points in our DFT code, with a search for lower electronic states and Berry phases (96 atoms): 334 s on 8 vCPUs (AMD EPYC 9755).", "PBEsol single points in our DFT code, with a search for lower electronic states and Berry phases (96 atoms): 341 s on 8 vCPUs (Intel Xeon).", "LDA single points in our DFT code, with a search for lower electronic states and Berry phases (96 atoms): 441 s on 8 vCPUs (Intel Xeon)."]}